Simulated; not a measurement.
{"formula": "Ge3N4", "space_group": "Fd-3m", "property": "the elastic constants, and the bulk, shear and Young's moduli", "method": {"name": "small strains, starting from the crystal as relaxed in r²SCAN+D3", "program": "our DFT code", "run_in": "r²SCAN+D3", "as_run": ["Our DFT code strained the relaxed crystal, in r²SCAN+D3."], "in_general": "The cell is strained slightly along each independent direction, its atoms are relaxed, and the elastic constants are read from the stresses, in the ground state's own method and magnetic order. The moduli are Hill's means for a dense polycrystal at 0 K. They say how a perfect crystal gives at first, and nothing of when it yields or breaks. Our DFT code, VASP or ABINIT gives the forces and stresses, and our own scripts fit the constants to them. Outside our DFT code they also relax the atoms, and they correct VASP's stress for its cutoff."}, "notes": ["Our DFT code strained the relaxed crystal, in r²SCAN+D3."], "structure": {"origin_choice": 2, "cell": {"a": 8.191}, "sites": [["Ge", "8a", 0.125, 0.125, 0.125], ["Ge", "16d", 0.5, 0.5, 0.5], ["N", "32e", 0.258, 0.258, 0.258]], "relaxed_in": "r²SCAN+D3", "starting_structure": "a calculated one from the Materials Project"}, "values": {"bulk_modulus_in_GPa": 253, "shear_modulus_in_GPa": 185, "Young's_modulus_in_GPa": 447}, "notes_on_the_results": {"notes": ["Elastic constants in GPa (atoms relaxed under strains of about 1%): C₁₁ = 413, C₁₂ = 173, C₄₄ = 247.", "A polycrystal, by Hill's mean: bulk modulus 253 GPa, shear modulus 185 GPa, Young's modulus 447 GPa, Poisson's ratio 0.21."]}, "run_times": {"this_calculation": ["Our DFT code, r²SCAN+D3 relaxation in a fixed cell for the elastic constants (14 atoms, 5×5×5 k-mesh, 4 steps): 12 s on 16 vCPUs (AMD EPYC).", "Our DFT code, r²SCAN+D3 relaxation in a fixed cell for the elastic constants (14 atoms, 5×5×5 k-mesh, 5 steps): 63 s on 4 vCPUs (AMD EPYC).", "Together these used 7.4 vCPU-minutes."]}}